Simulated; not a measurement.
{"fragment": "SiHCl", "formula": "SiHCl", "face": "Rh(111)", "about": "Part of a network of reactions for the thermal atomic layer deposition of Rh on itself. The slab was cut from the crystal at rev-vdW-DF2's lattice (a = 3.811 Å), and is 6.6 Å thick, with its lowest 50% of atoms held. In rev-vdW-DF2's tests of this slab with Cl, CO and an adatom, a finer k-mesh than the energies' moved an energy of adsorption by up to 0.01 eV (0.6%), a wider cell (where the site was the same) by 0.04 eV (2.1%), and more held layers by 0.06 eV (3.0%), where the percentages are of those energies' mean size. The clean slab has no moment in rev-vdW-DF2, but r²SCAN+rVV10 has a magnetic state that is 3 meV an atom lower, which isn't used.", "method": "Plane-wave PAW DFT. rev-vdW-DF2 made the structures and vibrations, from starts that learned potentials proposed, and r²SCAN+rVV10, optB88-vdW and RPBE are single points on those structures. optB88-vdW is close kin to rev-vdW-DF2, so their agreement shows little, and RPBE has no dispersion, so it binds large fragments too weakly. A star marks what is adsorbed. Each fragment is alone in its cell on a clean face, where a film that grows is crowded and rough. Energies are electronic, with no zero-point energy unless they say so. The slab is Rh64, with its lowest 32 atoms held, in a cell of 1.01 nm² by 22.5 Å, with a dipole correction. Its k-mesh is 2×2 shifted for structures and 3×3 shifted for energies, which are extrapolated from a Gaussian smearing of 0.2 eV. Each energy had a search for lower electronic states. rev-vdW-DF2's also tested for a magnet, and the other methods have spin only where it found one. Free molecules and solids were relaxed in rev-vdW-DF2 too, in cells and meshes of their own, and each method has one cutoff for them and the slab. Atoms count as bonded within 1.22 times the sum of their covalent radii plus 0.1 Å, and hollows of different stacking aren't told apart. Wavenumbers are with the slab held still, so by the reduced mass the stretch of a bond to one of its atoms is too low, by up to about half where that atom is much the lighter.", "search": "The learned potential PET-MAD relaxed 40 starts, which were made by docking it at random sites. It then tried 16 changes to the lowest. Another learned potential relaxed 96 more starts. DFT relaxed 3 of the proposed structures.", "known_errors": ["Against 9 binding energies of H, O and small molecules on Ru, Rh and Ir, derived from measurements, the mean absolute error was 0.33 eV (29% of the mean size) in rev-vdW-DF2, 0.49 (43%) in r²SCAN+rVV10, 0.33 (29%) in optB88-vdW and 0.29 (25%) in RPBE. In rev-vdW-DF2, all of them were too strong. RPBE's error is mostly that of NH₃ and two alkanes, which it binds too weakly or not at all. In rev-vdW-DF2, 7 differences between them of over 0.2 eV (0.61 on average) were 25% off, and 100% had the right sign. So rev-vdW-DF2 missed our pass mark (0.2 eV and 25%, with differences under 50% off and 85% right in sign). Trends between faces are barely tested. No measured case had a halogen, a precursor or a large ligand, or was on Mo or a compound.", "A random 75 early fragments were searched again, about three times as hard and from another seed. In rev-vdW-DF2 that found a state over 0.1 eV lower (3% of a mean formation energy) in 6 of them, by at most 0.8 eV. The larger ones among them had had about 50 to 65 starts on PET-MAD, where later ones have 112."], "first_starts_that_became_something_else_on_PET-MAD": {"SiCl* + H*": 23, "Cl* + H* + Si*": 8, "SiH* + Cl*": 2}, "formation_energy_eV": {"reaction": "SiH4(g) + HCl(g) → SiHCl* + 2 H2(g)", "rev-vdW-DF2": -2.68, "r²SCAN+rVV10": -2.94, "optB88-vdW": -2.62, "RPBE": -1.84, "range": "1.10 eV, 44% of their mean size (0.32 eV without RPBE)", "signs": "agree"}, "in_rev-vdW-DF2": {"bonded": "Si to 3 Rh; Cl to 1 Rh", "bonds_to_the_slab_Å": {"Si1–Rh(s)": [2.29, 2.29, 2.86], "Cl3–Rh(s)": [2.49]}, "own_bonds_Å": {"Si1–H2": 1.5, "Si1–Cl3": 2.21}, "bader_charge_e": 0.57, "bader_charges_e": {"Si1": 1.78, "H2": -0.6, "Cl3": -0.61}, "work_function_eV": {"clean": 5.43, "with_it": 5.27}, "d_band_centre_of_the_bonded_atoms_when_clean_eV": -1.77, "largest_move_of_a_slab_atom_Å": 0.1, "wavenumbers_cm-1": "60 72 143 232 318 378 461 701 2110", "poses_and_their_eV_above_it_on_the_structures_mesh": [["Si to 3 Rh; Cl to 1 Rh", 0.0], ["Si to 4 Rh; Cl to 1 Rh", 0.03]], "structure_Å": "Si1 0.00 0.00 1.86; H2 0.00 -0.70 3.18; Cl3 -0.01 2.09 2.58; Rh(s) 1.41 -0.14 0.06; Rh(s) 0.00 2.25 0.09; Rh(s) -1.41 -0.13 0.06"}, "run_times": ["a search for a fragment's poses with the learned potential PET-MAD (67 atoms): 152 s on 16 vCPUs (Intel Xeon).", "relaxations with a learned potential, and not DFT (67 atoms): 14 s on one shared H100.", "rev-vdW-DF2 relaxation of a slab, 4 runs (64 to 67 atoms): 27 to 201 s each on 16 vCPUs (AMD EPYC, Intel Xeon).", "rev-vdW-DF2 single point on a slab, with a search for lower electronic states, 3 runs (64 to 67 atoms): 21 to 254 s each on 16 vCPUs (AMD EPYC).", "r²SCAN+rVV10 single point on a slab, with a search for lower electronic states, 2 runs (64 to 67 atoms): 103 to 142 s each on 16 vCPUs (AMD EPYC).", "optB88-vdW single point on a slab, with a search for lower electronic states, 2 runs (64 to 67 atoms): 43 to 113 s each on 16 vCPUs (AMD EPYC, Intel Xeon).", "RPBE single point on a slab, with a search for lower electronic states, 2 runs (64 to 67 atoms): 26 to 107 s each on 16 vCPUs (AMD EPYC, Intel Xeon).", "rev-vdW-DF2 force constants of an adsorbate by finite differences in the DFT code (67 atoms): 196 s on 16 vCPUs (AMD EPYC)."]}